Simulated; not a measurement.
{"material": "amorphous Zn₅₁In₄₀Sn₉ oxide", "family": "amorphous oxide semiconductors", "design": {"base": "Zn", "second": "In", "second_percent": 40, "third": "Sn", "third_percent": 9, "fourth": null, "fourth_percent": 0}, "nominal_atomic_percent": {"In": 17.47, "O": 56.33, "Sn": 3.93, "Zn": 22.27}, "method": "One cell of this glass, which learned potentials quenched from the melt and DFT then relaxed. One cell's values scatter about the glass's. Springs kept the hot anions from pairing. So fast a quench leaves more disorder than a real glass has, and the composition may really crystallise or unmix. VASP then calculated the cells in r²SCAN+rVV10 at one k-point, without spin. A cell counts as relaxed if no force is over 0.15 eV/Å. A learned potential proposes how the ions follow a strain or a field, and directions in which it slides are pinned. That can leave one cell's modulus a fifth too high. The moduli are Voigt's averages, an upper bound. Neighbours are counted within 1.32 times the cation's usual distance to its three nearest anions, and their means are over the cations. The mean bond length averages each kind of bond's median. The formation energy is from the elements' crystals and molecules, whose runs had their own cutoff and k-meshes, with no correction. The electrons' responses are plain r²SCAN's. The spectrum is of independent electrons on a finer mesh, with the empty bands raised by HSE06's shift. Tauc's line is fitted where α is 30,000 to 200,000 per cm, and no gap is given where it ends well below the cells' lowest transitions. The index is at 633 nm, from ε∞ in a finite field, with that spectrum's dispersion.", "check_against_measurements": {"summary": "Against measurements on dense films and bulk glasses of oxides and oxynitrides, this method's mean error, and its root-mean-square error in a change, were: density 1% low and 5% (45 cases); Young's modulus 18% low and 21% (29 cases); index 1% high and 3% (34 cases); dielectric constant κ 3% low and 37% (76 cases); Tauc gap 13% low and 23% (31 cases, and 1 with no value). Over amorphous materials of all sorts, they were 1% high and 2% for 50 bond lengths, and 1% high and 13% for 53 coordination numbers. No formation energy or thermal conductivity was compared.", "properties": {"density": {"bar": "met", "least_change_taken_as_resolved": "12%"}, "Young's modulus": {"bar": "missed, with an error in a change of 21% (23% among films), against a bar of 11% and 64% for predicting no change", "least_change_taken_as_resolved": "26%"}, "refractive index": {"bar": "missed, with an error in a change of 4.1% among films, against a bar of 3.5% and 19% for predicting no change", "least_change_taken_as_resolved": "7%"}, "dielectric constant κ": {"bar": "missed, with an error in a change of 37% (45% among films), against a bar of 15% and 90% for predicting no change", "least_change_taken_as_resolved": "57%"}, "mean bond length": {"bar": "missed, with an error in a change of 2.7% among films, against a bar of 2% and 22% for predicting no change", "least_change_taken_as_resolved": "4%"}, "mean coordination number": {"bar": "missed, with an error in a change of 13% (15% among films), against a bar of 10% and 69% for predicting no change", "least_change_taken_as_resolved": "17%"}}}, "atoms_in_the_cell": {"In": 18, "O": 58, "Sn": 4, "Zn": 23}, "density_g_per_cm3": 6.315, "youngs_modulus_gpa": 103.215, "mean_coordination": 5.067, "mean_bond_length_angstrom": 2.087, "formation_energy_ev_per_atom": -1.676, "bulk_modulus_gpa": 117.951, "shear_modulus_gpa": 38.11, "failures": [], "structure_from_the_learned_potential": {"cubic_cell_side_angstrom": 10.969, "positions_angstrom": {"In": [[8.87, 1.168, 5.746], [1.447, 2.636, 4.595], [10.085, 7.465, 7.062], [0.259, 1.266, 8.047], [4.618, 5.222, 3.437], [4.554, 2.285, 1.512], [5.72, 9.952, 1.367], [8.196, 2.51, 8.69], [8.436, 9.492, 3.527], [10.969, 4.902, 9.777], [3.939, 8.221, 4.213], [5.264, 3.976, 9.34], [10.151, 4.176, 6.651], [0.758, 7.465, 1.886], [0.994, 9.838, 5.056], [2.645, 3.968, 7.342], [1.34, 6.368, 4.964], [5.714, 6.783, 0.832]], "O": [[7.934, 0.961, 10.186], [9.457, 9.242, 10.425], [1.49, 9.333, 1.053], [9.219, 3.355, 0.774], [1.607, 8.173, 3.75], [8.52, 7.993, 4.904], [4.848, 0.685, 6.07], [7.365, 10.74, 5.094], [6.382, 10.059, 8.421], [4.588, 4.687, 7.457], [3.845, 2.927, 10.514], [3.486, 3.929, 2.319], [10.184, 6.164, 0.545], [9.769, 8.199, 2.347], [5.952, 4.02, 4.661], [3.685, 7.773, 8.201], [9.743, 5.769, 8.303], [7.458, 6.773, 10.563], [7.474, 10.918, 2.144], [1.812, 0.551, 3.906], [4.821, 8.58, 0.002], [6.756, 6.131, 7.173], [3.116, 2.579, 5.744], [4.483, 5.581, 10.506], [4.989, 0.549, 0.156], [4.926, 1.49, 3.432], [7.363, 4.271, 9.673], [2.125, 6.67, 0.381], [6.716, 2.654, 1.515], [10.068, 10.622, 4.427], [0.973, 8.014, 6.448], [8.454, 8.347, 7.807], [3.108, 9.61, 5.532], [8.438, 2.035, 3.701], [4.245, 7.09, 2.425], [4.109, 9.845, 2.742], [2.313, 2.117, 8.318], [3.577, 6.245, 5.075], [6.348, 5.216, 2.06], [7.116, 8.339, 1.788], [3.53, 10.645, 8.807], [10.161, 5.986, 5.555], [10.191, 0.71, 1.345], [8.201, 3.229, 6.601], [0.929, 3.942, 0.456], [2.548, 1.256, 1.107], [0.312, 2.792, 2.876], [8.903, 4.949, 3.022], [1.311, 10.739, 7.015], [9.153, 0.618, 7.786], [0.864, 0.737, 10.07], [5.49, 8.319, 5.782], [1.758, 5.269, 8.723], [10.777, 2.167, 5.951], [0.768, 5.679, 2.989], [1.238, 4.447, 5.858], [6.058, 2.277, 8.357], [10.305, 3.154, 8.632]], "Sn": [[2.95, 1.12, 10.06], [8.785, 7.786, 0.635], [10.516, 4.47, 1.954], [8.328, 1.507, 1.072]], "Zn": [[5.985, 10.171, 6.456], [2.468, 9.077, 7.385], [7.48, 4.399, 0.644], [6.731, 1.004, 3.705], [7.262, 7.822, 6.33], [7.83, 6.092, 8.795], [10.296, 1.161, 3.262], [5.995, 0.716, 9.448], [3.185, 8.217, 0.949], [7.402, 3.752, 3.301], [2.993, 6.517, 9.516], [3.797, 0.172, 4.404], [6.574, 4.353, 6.501], [4.966, 2.456, 5.262], [4.823, 9.12, 9.092], [9.066, 6.481, 4.008], [4.712, 6.661, 6.845], [10.967, 10.242, 0.095], [2.302, 10.658, 2.211], [8.387, 10.013, 8.836], [0.723, 2.007, 0.82], [2.822, 4.779, 0.695], [3.161, 0.769, 7.039]]}}, "structure_relaxed_by_dft": {"cubic_cell_side_angstrom": 10.935, "positions_angstrom": {"In": [[8.869, 1.209, 5.656], [1.452, 2.715, 4.537], [10.025, 7.47, 6.993], [0.245, 1.272, 8.006], [4.579, 5.203, 3.434], [4.506, 2.287, 1.503], [5.697, 9.915, 1.367], [8.186, 2.483, 8.677], [8.385, 9.464, 3.542], [0.009, 4.913, 9.74], [3.922, 8.215, 4.212], [5.263, 3.949, 9.314], [10.123, 4.181, 6.635], [0.762, 7.43, 1.88], [0.981, 9.785, 5.069], [2.653, 3.937, 7.32], [1.345, 6.355, 4.957], [5.689, 6.751, 0.846]], "O": [[7.948, 0.961, 10.219], [9.417, 9.188, 10.406], [1.483, 9.29, 1.035], [9.189, 3.346, 0.764], [1.611, 8.15, 3.74], [8.52, 7.986, 4.94], [4.839, 0.715, 6.069], [7.343, 10.743, 5.082], [6.373, 10.034, 8.418], [4.601, 4.632, 7.417], [3.813, 2.924, 10.471], [3.42, 3.908, 2.344], [10.163, 6.157, 0.546], [9.738, 8.149, 2.388], [5.93, 4.023, 4.653], [3.692, 7.733, 8.166], [9.734, 5.775, 8.259], [7.434, 6.725, 10.557], [7.422, 10.856, 2.151], [1.702, 0.548, 3.851], [4.823, 8.546, 0.003], [6.724, 6.127, 7.153], [3.09, 2.553, 5.697], [4.485, 5.549, 10.48], [4.925, 0.528, 0.155], [4.871, 1.513, 3.424], [7.362, 4.266, 9.605], [2.117, 6.642, 0.367], [6.65, 2.641, 1.456], [10.022, 10.555, 4.447], [0.985, 7.978, 6.45], [8.411, 8.308, 7.823], [3.091, 9.625, 5.517], [8.392, 2.016, 3.564], [4.219, 7.075, 2.424], [4.087, 9.827, 2.739], [2.318, 2.093, 8.285], [3.572, 6.234, 5.074], [6.296, 5.172, 2.064], [7.087, 8.285, 1.826], [3.469, 10.541, 8.778], [10.139, 5.972, 5.517], [10.183, 0.681, 1.337], [8.185, 3.213, 6.558], [0.921, 3.937, 0.443], [2.511, 1.259, 1.092], [0.287, 2.786, 2.86], [8.857, 4.959, 2.995], [1.274, 10.702, 6.998], [9.109, 0.631, 7.733], [0.849, 0.721, 10.011], [5.462, 8.342, 5.755], [1.782, 5.233, 8.703], [10.764, 2.181, 5.908], [0.772, 5.65, 2.99], [1.249, 4.456, 5.855], [6.056, 2.242, 8.358], [10.284, 3.155, 8.607]], "Sn": [[2.942, 1.091, 10.02], [8.753, 7.745, 0.665], [10.474, 4.453, 1.947], [8.323, 1.515, 1.177]], "Zn": [[5.989, 10.189, 6.464], [2.457, 9.063, 7.407], [7.441, 4.374, 0.613], [6.667, 1.014, 3.696], [7.212, 7.826, 6.324], [7.826, 6.112, 8.763], [10.555, 0.984, 3.219], [6.022, 0.709, 9.488], [3.177, 8.192, 0.942], [7.358, 3.754, 3.269], [3.004, 6.495, 9.486], [3.767, 0.206, 4.395], [6.575, 4.342, 6.491], [4.962, 2.475, 5.276], [4.825, 9.076, 9.056], [9.074, 6.504, 3.962], [4.704, 6.622, 6.821], [10.929, 10.199, 0.07], [2.299, 10.621, 2.184], [8.378, 10.002, 8.821], [0.688, 2.009, 0.742], [2.807, 4.743, 0.675], [3.137, 0.745, 7.006]]}}, "run_times": ["melt and quench on the learned potential PET-MAD-S 1.6 (with VASP's single points, to correct its pressure), 6 runs (101 to 103 atoms): 2,670 to 4,913 s each on 16 vCPUs (AMD EPYC, Intel Xeon).", "r²SCAN+rVV10 relaxation in VASP, 6 runs (101 to 103 atoms): 886 to 3,236 s each on 16 vCPUs (AMD EPYC, Intel Xeon).", "r²SCAN response to a field in VASP, 4 runs (101 to 103 atoms): 3,193 to 4,622 s each on 16 vCPUs (AMD EPYC, Intel Xeon).", "r²SCAN+rVV10 force constants in VASP, 4 runs (101 to 103 atoms): 1,233 to 2,443 s each on 16 vCPUs (AMD EPYC, Intel Xeon).", "r²SCAN+rVV10 elastic constants in VASP, 6 runs (101 to 103 atoms): 1,987 to 4,929 s each on 16 vCPUs (AMD EPYC, Intel Xeon).", "HSE06 levels in VASP, 4 runs (101 to 103 atoms): 331 to 462 s each on 16 vCPUs (AMD EPYC, Intel Xeon).", "r²SCAN optical spectrum in VASP, 4 runs (101 to 103 atoms): 1,924 to 2,649 s each on 16 vCPUs (AMD EPYC, Intel Xeon).", "r²SCAN response to a field in VASP (again, by damped steps, as the Born charges had missed their sum rule) (103 atoms): 5,948 s on 16 vCPUs (AMD EPYC)."]}